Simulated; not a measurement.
{"formula": "ZrTi3N4", "space_group": "Cmmm", "property": "shifts of the vibrations at Γ with pressure", "method": {"name": "harmonic modes at Γ, from force constants by perturbation theory in r²SCAN, in cells with 2% less and more volume, with the shape and atoms relaxed", "program": "The DFT code, with our own scripts for the modes and their slopes", "known_error": "In our only test on a metal, Sb, the slope was nearly twice the measured one, while in 14 insulators without moments, half of 62 measured slopes, all under 10 cm⁻¹ per GPa, were met within 0.4."}, "notes": ["A Grüneisen parameter is −d ln ν/d ln V, and a slope is that times the frequency over the bulk modulus, both at zero pressure and 0 K.", "In our tests, two codes' Grüneisen parameters differed by up to 0.15 for lines above 170 cm⁻¹, and mostly by up to 0.4 for those from 90 to 150, and none under 90 was compared. For a line near 90 cm⁻¹ that pressure softens fast, they were −5.9 and −4.4.", "In our tests on 20 non-magnetic metals in r²SCAN, 1.5 times the k-points along each axis changed the highest line's Grüneisen parameter by 3% or less in 18, and by 10 and 14% in the other two.", "The k-points can move a metal's low modes far: in our tests a denser mesh raised one by half in one metal, and made a large imaginary one real in another."], "caution": "Some of these results are doubtful; see the notes after them.", "values": {"highest_mode_slope_cm-1_per_GPa": 3.3, "highest_mode_gruneisen_parameter": 1.52, "least_gruneisen_parameter_of_modes_from_50_cm-1": 1.22, "modes": [{"frequency_cm-1": 146, "symmetry": "B2u", "allowed_in": "infrared", "gruneisen_parameter": 4.6, "slope_cm-1_per_GPa": 2.4, "kinetic_energy_and_motion": "Ti 85%"}, {"frequency_cm-1": 161, "symmetry": "Au", "allowed_in": "neither Raman nor infrared", "gruneisen_parameter": 3.9, "slope_cm-1_per_GPa": 2.2, "kinetic_energy_and_motion": "Ti 100%"}, {"frequency_cm-1": 163, "symmetry": "B3u", "allowed_in": "infrared", "gruneisen_parameter": 3.3, "slope_cm-1_per_GPa": 1.9, "kinetic_energy_and_motion": "Ti 84%, Zr 15%"}, {"frequency_cm-1": 184, "symmetry": "B1u", "allowed_in": "infrared", "gruneisen_parameter": 2.82, "slope_cm-1_per_GPa": 1.9, "kinetic_energy_and_motion": "Ti 53%, Zr 47%"}, {"frequency_cm-1": 230, "symmetry": "B2u", "allowed_in": "infrared", "gruneisen_parameter": 2.39, "slope_cm-1_per_GPa": 2.0, "kinetic_energy_and_motion": "Ti 71%, Zr 28%"}, {"frequency_cm-1": 245, "symmetry": "B1u", "allowed_in": "infrared", "gruneisen_parameter": 1.22, "slope_cm-1_per_GPa": 1.1, "kinetic_energy_and_motion": "Ti 79%, Zr 16%"}, {"frequency_cm-1": 257, "symmetry": "B3u", "allowed_in": "infrared", "gruneisen_parameter": 1.26, "slope_cm-1_per_GPa": 1.1, "kinetic_energy_and_motion": "Ti 83%"}, {"frequency_cm-1": 274, "symmetry": "B3u", "allowed_in": "infrared", "gruneisen_parameter": 1.97, "slope_cm-1_per_GPa": 1.9, "kinetic_energy_and_motion": "Ti 66%, Zr 33%"}, {"frequency_cm-1": 285, "symmetry": "B2u", "allowed_in": "infrared", "gruneisen_parameter": 1.72, "slope_cm-1_per_GPa": 1.7, "kinetic_energy_and_motion": "Ti 78%, Zr 21%"}, {"frequency_cm-1": 464, "symmetry": "B3u", "allowed_in": "infrared", "gruneisen_parameter": 2.13, "slope_cm-1_per_GPa": 3.5, "kinetic_energy_and_motion": "N 86%; stretches Ti–N"}, {"frequency_cm-1": 465, "symmetry": "B1g", "allowed_in": "Raman", "gruneisen_parameter": 1.73, "slope_cm-1_per_GPa": 2.9, "kinetic_energy_and_motion": "N 100%; stretches Ti–N"}, {"frequency_cm-1": 465, "symmetry": "B1u", "allowed_in": "infrared", "gruneisen_parameter": 2.14, "slope_cm-1_per_GPa": 3.5, "kinetic_energy_and_motion": "N 86%; stretches Ti–N"}, {"frequency_cm-1": 465, "symmetry": "B3g", "allowed_in": "Raman", "gruneisen_parameter": 1.86, "slope_cm-1_per_GPa": 3.1, "kinetic_energy_and_motion": "N 100%; stretches Ti–N"}, {"frequency_cm-1": 485, "symmetry": "B2u", "allowed_in": "infrared", "gruneisen_parameter": 1.84, "slope_cm-1_per_GPa": 3.2, "kinetic_energy_and_motion": "N 85%; stretches Ti–N"}, {"frequency_cm-1": 520, "symmetry": "B1g", "allowed_in": "Raman", "gruneisen_parameter": 1.52, "slope_cm-1_per_GPa": 2.8, "kinetic_energy_and_motion": "N 100%; stretches Ti–N"}, {"frequency_cm-1": 552, "symmetry": "B3u", "allowed_in": "infrared", "gruneisen_parameter": 1.86, "slope_cm-1_per_GPa": 3.6, "kinetic_energy_and_motion": "N 89%; stretches Zr–N and Ti–N"}, {"frequency_cm-1": 553, "symmetry": "B1u", "allowed_in": "infrared", "gruneisen_parameter": 1.87, "slope_cm-1_per_GPa": 3.7, "kinetic_energy_and_motion": "N 89%"}, {"frequency_cm-1": 555, "symmetry": "B2u", "allowed_in": "infrared", "gruneisen_parameter": 1.71, "slope_cm-1_per_GPa": 3.4, "kinetic_energy_and_motion": "N 94%; stretches Zr–N and Ti–N"}, {"frequency_cm-1": 568, "symmetry": "B2g", "allowed_in": "Raman", "gruneisen_parameter": 1.68, "slope_cm-1_per_GPa": 3.4, "kinetic_energy_and_motion": "N 100%; stretches Zr–N and Ti–N"}, {"frequency_cm-1": 575, "symmetry": "Ag", "allowed_in": "Raman", "gruneisen_parameter": 1.71, "slope_cm-1_per_GPa": 3.5, "kinetic_energy_and_motion": "N 100%; stretches Zr–N and Ti–N"}, {"frequency_cm-1": 616, "symmetry": "Ag", "allowed_in": "Raman", "gruneisen_parameter": 1.52, "slope_cm-1_per_GPa": 3.3, "kinetic_energy_and_motion": "N 100%; stretches Zr–N and Ti–N"}], "bulk_modulus_GPa": 281, "percent_change_of_axes_for_1_percent_of_volume": {"a": 0.33, "b": 0.32, "c": 0.35}}, "structure": {"cell": {"a": 6.127, "b": 8.66, "c": 3.066}, "sites": [["Zr", "2a", 0, 0, 0], ["Ti", "2b", 0.5, 0, 0], ["Ti", "4f", 0.25, 0.25, 0.5], ["N", "4h", 0.2618, 0, 0.5], ["N", "4i", 0, 0.2559, 0]], "relaxed_in": "r²SCAN", "starting_structure": "a calculated one from the Alexandria database"}, "ground_state": {"method": "r²SCAN", "program": "dft", "energy_above_hull_meV_per_atom": 53, "magnetic_order": "none"}, "notes_on_the_results": {"notes": ["If it's really a metal, free electrons largely hide the infrared lines.", "A separate calculation of its harmonic spectrum, by frozen waves, found no imaginary mode at its own wavevectors."]}, "run_times": {"this_property": ["r²SCAN relaxation in a fixed cell, 6 runs (8 atoms, 1,024 k-points): from 5 s (1 step) to 18 s (3 steps) on 16 vCPUs, summing to 64 s.", "r²SCAN DFPT Γ-point phonons with their ground state, 3 runs (8 atoms, 1,024 k-points): 6.2 to 13 min each on 16 vCPUs, summing to 26 min.", "Together these used 7.3 vCPU-hours."]}}